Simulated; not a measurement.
{"formula": "C4H8CuF2N2O2", "space_group": "P2_1/c", "property": "magnetic ground state among collinear orders", "method": {"name": "r²SCAN+rVV10", "program": "dft", "known_error": "On insulators without a U in our tests, it told rightly whether a magnet has a net moment or is an antiferromagnet in 124 of 135, missed measured ordered moments by 0.4 μB on average, and gave an order to 9 of 22 that really have none. Its competing phases and elements may have used one too. Put on one zero, their energies agreed within 0.13 meV per atom in nine of ten, but about one magnetic run in fifty ended in another state."}, "notes": ["The moments are spins alone, and a site's is that within a sphere whose radius is about 0.4 of its atom's shortest bond.", "r²SCAN binds monovalent Cu in oxides too weakly against divalent Cu and the metal, by about 0.1 eV for each Cu atom in our test against measurement. So it makes Cu₂O unstable against CuO and Cu, though the real one is stable.", "Without a U, the gap in r²SCAN+rVV10 of a compound with moments on an open d shell can be several times too narrow."], "caution": "Some of these results are doubtful; see the notes after them.", "structure": {"cell": {"a": 7.511, "b": 7.39, "c": 6.753, "beta": 114.87}, "sites": [["N", "4e", 0.3212, 0.0335, 1.0089], ["H", "4e", 0.0483, 0.1152, 0.3652], ["H", "4e", 0.1051, 0.5908, 0.89], ["H", "4e", 0.2496, 0.1807, 0.7247], ["H", "4e", 0.4274, 0.6195, 0.7913], ["Cu", "2a", 0, 0, 0], ["C", "4e", 0.3614, 0.0993, 0.8481], ["C", "4e", 0.4601, 0.5659, 0.6607], ["O", "4e", 0.1173, 0.0219, 0.3172], ["F", "4e", 0.0594, 0.7426, 0.034]], "relaxed_in": "r²SCAN+rVV10", "starting_structure": "a measured one from the Crystallography Open Database"}, "values": {"magnetic_order": "antiferromagnetic", "kind_of_order_is_decided_in_this_method": true, "net_moment_μB_per_formula_unit": 0.0, "site_moments_μB": {"Cu": [0.76, -0.76], "F": [0.05, -0.05]}, "list_of_orders": [{"order": "the ground state's order (spins opposed in all of the Cu–Cu pairs at 5.01 Å, none at 7.39 Å and none at 7.51 Å)", "energy_meV_per_magnetic_atom": -2.7}, {"order": "spins opposed in all of the Cu–Cu pairs at 5.01 Å, none at 7.39 Å and all at 7.51 Å", "energy_meV_per_magnetic_atom": -2.6}, {"order": "spins opposed in half of the Cu–Cu pairs at 5.01 Å, none at 7.39 Å and all at 7.51 Å", "energy_meV_per_magnetic_atom": -1.3}, {"order": "spins opposed in half of the Cu–Cu pairs at 5.01 Å, all at 7.39 Å and all at 7.51 Å", "energy_meV_per_magnetic_atom": -1.3}, {"order": "parallel spins", "energy_meV_per_magnetic_atom": 0}]}, "ground_state": {"method": "r²SCAN+rVV10", "program": "dft", "energy_above_hull_meV_per_atom": 206}, "notes_on_the_results": {"notes": ["By their coarse meshes of k-points, the list's energies can be several meV off.", "Its volume ends 8% smaller than in the measured structure from which it began. The calculation leaves out thermal and zero-point expansion.", "Started from a learned potential's guess instead, DFT relaxes the crystal into another form, with space group P2_1/c and 8.69 Å³ per atom, which is 6 meV per atom lower, and which the energy above the hull doesn't count. That form is antiferromagnetic, with moments of up to 0.71 μB within atomic spheres.", "Spins are opposed in all of the Cu–Cu pairs at 5.01 Å and in none at 6.75 Å. The spins form alternating (010) layers, 3.7 Å apart.", "This is the lowest state found from 11 collinear starts. The list's distances and energies, per Cu, are from rougher runs with fewer k-points, on the structure relaxed from parallel spins. With the full k-points, and relaxed only where that promised a gain, this state lies 2.7 meV per Cu below parallel spins. Relaxing this order promised next to no gain, so its structure is the one to which the parallel start relaxed. The list leaves out further states, from −1.3 up."]}}